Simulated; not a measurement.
{"formula": "C24H24I6N12O2", "space_group": "P-1", "property": "relaxed structure and formation energy", "method": {"name": "r²SCAN+rVV10", "program": "dft", "known_error": "On molecular and organic crystals with hydrogen in our tests, none with a Hubbard U, it put 14 formation energies 0.1 eV per atom below their measured enthalpies, and made volumes 5% too small, on average. Its competing phases and elements may have used any of our builds. Put on one zero, their energies agreed within 0.13 meV per atom in nine of ten, but about one magnetic run in fifty ended in another state."}, "notes": ["DFT took every step of the relaxation. No distortion of lower symmetry was looked for, except any that an order of spins or orbitals brings, so the crystal may be unstable against one.", "The values with spin–orbit coupling rest on a further run, with no atom moved. All the others leave it out.", "The hull is built from a list of measured and predicted phases of these elements, in the same method. Most of those were relaxed by a learned potential and then loosely by DFT, which in a few left the potential's cell as it was.", "The formation energy leaves out zero-point energy, which matters with so much hydrogen.", "The cohesive energy is relative to free atoms, and not to free molecules.", "An organic compound can lie far above the hull and still keep, since its bonds change only over high barriers.", "The groups are judged by their atoms' distances, and leave out bonds to metals.", "A label such as C1 counts that element's sites, in the structure's order.", "The formation energy is relative to graphite, H₂ molecules, O₂ molecules, N₂ molecules and solid I₂.", "Our list of phases has no other structure of this formula, so none was compared.", "With spin–orbit coupling a gap in r²SCAN+rVV10 is usually too narrow, so it needn't be nearer the real one than the gap without."], "caution": "Some of these results are doubtful; see the notes after them.", "values": {"formation_energy_eV_per_atom": -0.076, "energy_above_hull_meV_per_atom": 254, "cohesive_energy_eV_per_atom": 4.68, "band_gap_eV": 1.91, "gap_is_direct": false, "least_direct_gap_eV": 1.97, "density_g_per_cm3": 2.42, "volume_Å3_per_atom": 12.86, "magnetic_order": "none", "formation_energy_with_spin_orbit_eV_per_atom": -0.075, "band_gap_with_spin_orbit_eV": 1.65, "least_direct_gap_with_spin_orbit_eV": 1.68, "covalent_groups_of_non_metals_per_formula_unit": {"C8H6N4": 3, "H3O": 2, "I3": 2}, "dimensions_of_bonding": 0, "is_polar": false, "nearest_neighbours_Å": {"H–O": 1.03, "C–H": 1.08, "C–N": 1.33, "H–I": 2.92, "I–I": 2.94}, "neighbours": {"C1, C5, C6, C7, C9 and C10": "1 H at 1.09 Å, 1 N at 1.33 Å and 1 C at 1.38 to 1.39 Å (N–C–C 122°)", "C2, C11 and C12": "2 N at 1.33 to 1.34 Å (125° apart) and 1 C at 1.48 to 1.49 Å", "C3, C4 and C8": "1 H at 1.08 Å and 2 C at 1.38 to 1.39 Å (C–C–C 116°)", "H1, H2, H3, H4, H5, H6, H7, H8 and H10": "1 C at 1.08 to 1.09 Å", "H9, H11 and H12": "1 O at 1.03 to 1.05 Å, facing 1 N at 1.52 to 1.61 Å (O–H···N 159 to 168°)", "O": "3 H (1 at 1.03, 1 at 1.04 and 1 at 1.05 Å)", "N1, N2, N3, N4, N5 and N6": "2 C at 1.33 to 1.34 Å (117° apart)", "I1 and I2": "2 I at 2.94 Å (180° apart)", "I3": "1 H at 2.92 Å (bonded to another atom) and 1 I at 2.94 Å", "I4": "1 I at 2.94 Å"}, "lowest_mixture_of_other_formulas": [{"formula": "NH4I", "space_group": "P4/nmm", "share_of_atoms": 0.529, "formation_energy_eV_per_atom": -0.499, "structure_is_from": "the Materials Project"}, {"formula": "C", "share_of_atoms": 0.338}, {"formula": "N2", "space_group": "P4_2/mnm", "share_of_atoms": 0.088, "formation_energy_eV_per_atom": -0.047, "structure_is_from": "the Materials Project"}, {"formula": "CO2", "space_group": "Pa-3", "share_of_atoms": 0.044, "formation_energy_eV_per_atom": -1.384, "structure_is_from": "the Materials Project"}], "energy_above_that_mixture_meV_per_atom": 254}, "structure": {"cell": {"a": 8.12, "b": 9.463, "c": 12.243, "alpha": 73.17, "beta": 79.76, "gamma": 78.25}, "sites": [["C", "2i", 0.0076, 0.1248, 0.6922], ["C", "2i", 0.04, 0.0265, 0.5388], ["C", "2i", 0.1815, 0.1167, 0.683], ["C", "2i", 0.2173, 0.3038, 0.0466], ["C", "2i", 0.2582, 0.1793, 0.1358], ["C", "2i", 0.277, 0.0641, 0.5929], ["C", "2i", 0.2931, 0.2965, 0.9371], ["C", "2i", 0.4059, 0.4206, 0.2651], ["C", "2i", 0.4062, 0.5658, 0.2669], ["C", "2i", 0.4416, 0.3099, 0.3644], ["C", "2i", 0.4373, 0.0655, 0.0095], ["C", "2i", 0.4787, 0.4824, 0.4493], ["H", "2i", 0.0778, 0.8305, 0.2425], ["H", "2i", 0.1294, 0.4006, 0.0619], ["H", "2i", 0.2015, 0.1741, 0.224], ["H", "2i", 0.2392, 0.1521, 0.7417], ["H", "2i", 0.2644, 0.3883, 0.8622], ["H", "2i", 0.4134, 0.06, 0.5781], ["H", "2i", 0.3772, 0.3963, 0.1902], ["H", "2i", 0.3766, 0.6601, 0.1939], ["H", "2i", 0.2655, 0.9041, 0.3562], ["H", "2i", 0.4403, 0.1932, 0.3705], ["H", "2i", 0.4263, 0.7652, 0.3419], ["H", "2i", 0.6002, 0.0663, 0.7648], ["O", "2i", 0.3918, 0.8825, 0.3222], ["N", "2i", 0.0634, 0.9219, 0.3784], ["N", "2i", 0.2072, 0.0201, 0.5201], ["N", "2i", 0.368, 0.0605, 0.1177], ["N", "2i", 0.4024, 0.1778, 0.9178], ["N", "2i", 0.4447, 0.597, 0.3578], ["N", "2i", 0.4762, 0.34, 0.4567], ["I", "1a", 0, 0, 0], ["I", "1g", 0, 0.5, 0.5], ["I", "2i", 0.0798, 0.6054, 0.6848], ["I", "2i", 0.2369, 0.7419, 0.9466]], "relaxed_in": "r²SCAN+rVV10", "before_relaxation": {"source": "a measured one from the Crystallography Open Database", "space_group": "P-1", "cell": {"a": 8.964, "b": 9.013, "c": 12.112, "alpha": 77.27, "beta": 76.88, "gamma": 76.29}, "sites": [["C", "2i", 0.0077, 0.1291, 0.7005], ["C", "2i", 0.0361, 0.028, 0.5389], ["C", "2i", 0.1691, 0.1169, 0.6831], ["C", "2i", 0.1989, 0.3036, 0.0521], ["C", "2i", 0.2421, 0.1847, 0.1401], ["C", "2i", 0.2583, 0.0653, 0.586], ["C", "2i", 0.2819, 0.2904, 0.9422], ["C", "2i", 0.3968, 0.4517, 0.258], ["C", "2i", 0.4007, 0.5968, 0.2747], ["C", "2i", 0.4334, 0.3302, 0.3431], ["C", "2i", 0.4339, 0.0663, 0.0113], ["C", "2i", 0.4744, 0.4879, 0.4473], ["H", "2i", 0.0562, 0.8271, 0.2359], ["H", "2i", 0.1168, 0.3895, 0.0664], ["H", "2i", 0.1859, 0.188, 0.2165], ["H", "2i", 0.2159, 0.1437, 0.7371], ["H", "2i", 0.255, 0.3689, 0.8793], ["H", "2i", 0.3679, 0.0607, 0.5701], ["H", "2i", 0.3698, 0.437, 0.1903], ["H", "2i", 0.3729, 0.685, 0.2184], ["H", "2i", 0.3751, 0.9825, 0.2939], ["H", "2i", 0.4303, 0.2292, 0.3335], ["H", "2i", 0.4295, 0.83, 0.3528], ["H", "2i", 0.4476, 0.1641, 0.8518], ["O", "2i", 0.4261, 0.9259, 0.3432], ["N", "2i", 0.0604, 0.9189, 0.3692], ["N", "2i", 0.1907, 0.0208, 0.5125], ["N", "2i", 0.3607, 0.0652, 0.1209], ["N", "2i", 0.397, 0.1722, 0.9222], ["N", "2i", 0.4427, 0.6152, 0.368], ["N", "2i", 0.4734, 0.3448, 0.4394], ["I", "1a", 0, 0, 0], ["I", "1g", 0, 0.5, 0.5], ["I", "2i", 0.112, 0.5973, 0.6761], ["I", "2i", 0.2508, 0.7338, 0.9604]]}}, "measured": ["The calculation began from the structure of COD 2231931 (Ha, Acta Crystallographica E, 2011, doi:10.1107/S1600536811034982)."], "notes_on_the_results": {"notes": ["The crystal's relaxation moved far from the starting structure.", "Its cell's a ends 9% shorter than in the measured structure from which it began. The calculation leaves out thermal and zero-point expansion.", "The strongest bonds, judged by their lengths, form separate C₈H₆N₄, H₃O and I₃ groups, and the shortest contact between those is H–N at 1.52 Å. Between atoms other than H it is O–N at 2.57 Å.", "Started from a learned potential's guess instead, DFT ends with 56 of the 68 atoms over 0.15 Å from the places that are given, by up to 1.41 Å for H, in a cell that is strained by up to 8%. That is 325 meV higher for all 68 atoms together, though on another k-mesh.", "No moments survive from a start with parallel spins.", "The band gap is indirect, from the zone-boundary point k = (0, 0, 0.5) to the zone-boundary point k = (0, 0.5, 0.5). The least direct gap lies at the zone-boundary point k = (0.5, 0, 0.5). Here k is in the reciprocal axes of the conventional cell.", "Its band edges weren't searched for again with spin–orbit coupling, so its gap with that may be too wide.", "In our tests on crystals of molecules, so narrow a gap in r²SCAN+rVV10 was typically 25 to 40% narrower than HSE06's, which may itself be too narrow."]}, "run_times": {"relaxation_and_ground_state": ["The learned potential PET-MAD, first guess at the structure, which DFT may not use (68 atoms): 61 s on 4 vCPUs (AMD EPYC).", "r²SCAN+rVV10 single point, 3 runs (68 atoms, 12 k-points): from 13 s to 40 s (spin-polarised) on 16 vCPUs (Intel Xeon), summing to 90 s.", "r²SCAN+rVV10 relaxation, 7 runs (68 atoms): from 12 s (12 k-points, 2 steps) to 73 s (18 k-points, 13 steps) on 16 vCPUs (Intel Xeon), summing to 5.2 min.", "r²SCAN+rVV10 single point with band energies, 3 runs (68 atoms, 12 k-points): from 13 s (bands at 15 k-points) to 81 s (bands at 78 k-points) on 16 vCPUs (Intel Xeon), summing to 2.5 min.", "r²SCAN+rVV10+SOC single point with band energies (68 atoms, 12 k-points, bands at 11 k-points): 63 s on 16 vCPUs (Intel Xeon).", "Together these used 2.8 vCPU-hours."]}}